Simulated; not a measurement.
{"formula": "Ni2MnGa", "space_group": "Fm-3m", "property": "the elastic constants, and the bulk, shear and Young's moduli", "method": {"name": "small strains, starting from the crystal as relaxed in r²SCAN+D3", "program": "our DFT code", "run_in": "r²SCAN+D3", "as_run": ["Our DFT code strained the relaxed crystal, in r²SCAN+D3."], "by_quantity": ["elastic constant C₁₁, elastic constant C₁₂, elastic constant C₁₃, elastic constant C₃₃, elastic constant C₄₄, elastic constant C₆₆: r²SCAN+D3; from a calculation that gave no moduli"], "in_general": "The cell is strained slightly along each independent direction, its atoms are relaxed, and the elastic constants are read from the stresses, in the ground state's own method and magnetic order. The moduli are Hill's means for a dense polycrystal at 0 K. They say how a perfect crystal gives at first, and nothing of when it yields or breaks. Our DFT code, VASP or ABINIT gives the forces and stresses, and our own scripts fit the constants to them. Outside our DFT code they also relax the atoms, and they correct VASP's stress for its cutoff."}, "notes": ["Our DFT code strained the relaxed crystal, in r²SCAN+D3."], "structure": {"cell": {"a": 5.739}, "sites": [["Ni", "8c", 0.25, 0.25, 0.25], ["Mn", "4a", 0, 0, 0], ["Ga", "4b", 0.5, 0.5, 0.5]], "relaxed_in": "r²SCAN+D3", "starting_structure": "a calculated one from the Materials Project"}, "values": {"bulk_modulus_in_GPa": null, "shear_modulus_in_GPa": null, "Young's_modulus_in_GPa": null}, "notes_on_the_results": {"notes": ["Elastic constants in GPa (atoms relaxed under strains of about 2%): C₁₁ = 111, C₁₂ = 201, C₄₄ = 129.", "The crystal is mechanically unstable, and has no moduli: a strain in the proportions ε₁ = ε₂ = −0.5, ε₃ = 1 lowers its energy."], "on_the_method": {"caveats": ["The crystal is mechanically unstable, and has no moduli: a strain in the proportions ε₁ = ε₂ = −0.5, ε₃ = 1 lowers its energy."]}}, "run_times": {"this_calculation": ["Our DFT code, r²SCAN+D3 relaxation in a fixed cell for the elastic constants, 3 runs (4 atoms, 18×18×18 k-mesh, spin-polarised): from 30 s (1 step) to 97 s (3 steps) on 16 vCPUs, summing to 3.6 min."]}}